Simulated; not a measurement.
{"formula": "HfAu4Ga", "space_group": "Cmmm", "property": "electric field gradients and quadrupole couplings", "method": {"name": "r²SCAN", "program": "dft", "known_error": "These runs use's own PAW data, which differ from the ground state's."}, "notes": ["The gradients are for atoms at rest. Vzz is the tensor's principal value of largest size. A coupling is the size of eQVzz/h, for the isotope's tabulated quadrupole moment Q (Stone, IAEA, INDC(NDS)-0833, 2021). A site's number counts its element's sites in the structure's order.", "Spin–orbit coupling is left out, which can move the gradients at and beside Hf and Au. In our tests it moved some heavy elements' by next to nothing, and Bi's in Bi₂Se₃ by over half."], "caution": "Some of these results are doubtful; see the notes after them.", "values": {"sites": {"Hf": {"Vzz_1e21_V_per_m2": -19.1, "asymmetry": 0.1, "isotope": "177Hf", "quadrupole_coupling_size_MHz": 1553, "highest_NQR_line_MHz": 332}, "Au1": {"Vzz_1e21_V_per_m2": -12.5, "asymmetry": 0.96, "Vzz_axis": "along b (along its bonds to Au and Hf)", "isotope": "197Au", "quadrupole_coupling_size_MHz": 165, "highest_NQR_line_MHz": 94.5}, "Au2": {"Vzz_1e21_V_per_m2": -8.1, "asymmetry": 0.09, "Vzz_axis": "along b (along its bonds to Au and Ga)", "isotope": "197Au", "quadrupole_coupling_size_MHz": 107, "highest_NQR_line_MHz": 53.7}, "Ga": {"Vzz_1e21_V_per_m2": -1.23, "asymmetry": 0.59, "isotope": "69Ga", "quadrupole_coupling_size_MHz": 5.07, "highest_NQR_line_MHz": 2.68}}}, "structure": {"cell": {"a": 4.935, "b": 8.7, "c": 4.932}, "sites": [["Hf", "2a", 0, 0, 0], ["Au", "4i", 0, 0.3348, 0], ["Au", "4j", 0, 0.1634, 0.5], ["Ga", "2c", 0.5, 0, 0.5]], "relaxed_in": "r²SCAN", "starting_structure": "a calculated one from the Alexandria database"}, "ground_state": {"method": "r²SCAN", "program": "dft", "energy_above_hull_meV_per_atom": 40, "magnetic_order": "none"}, "notes_on_the_results": {"notes": ["By Löwdin's projections in the DFT code, Au1's d orbitals hold 9.58 electrons, and dxy + dx²−y² − (dxz + dyz)/2 − dz² is +0.04, with z along the axis of Vzz; Au2's d orbitals hold 9.62 electrons, and dxy + dx²−y² − (dxz + dyz)/2 − dz² is +0.01, with z along the axis of Vzz. These counts move charge from anions to cations, so they compare only between sites with like neighbours, and to about 0.03 electron. A positive imbalance makes Vzz more positive, but uneven p orbitals, which aren't counted, often outweigh it.", "The gradient at Au1 and Au2 is less sure than the known error says. Those of linear gold(I) were 11 to 38% too small, and those of square-planar gold(III) up to 1.9 mm/s off, most of all where the measured one is near zero.", "At Hf and Ga, a coarser mesh of k-points may change the gradient by up to a quarter, or by 0.04 × 10²¹ V/m² where it is small.", "Where the asymmetry is near 1, Vzz's sign and axis say little.", "The remaining notes are on the crystal's structure and ground state.", "The crystal's relaxation began in space group C2/m with 6 atoms in the primitive cell, and ended within 0.03 Å of the higher symmetry of space group Cmmm."]}, "run_times": {"this_property": ["r²SCAN single point with electric field gradients (6 atoms, 3,888 k-points): 89 s on 4 vCPUs (Intel Xeon).", "r²SCAN single point with electric field gradients on a coarser k-mesh as a check (6 atoms, 1,800 k-points): 54 s on 4 vCPUs (Intel Xeon).", "r²SCAN single point (6 atoms, 800 k-points): 28 s on 4 vCPUs (AMD EPYC).", "Together these used 11 vCPU-minutes."]}}